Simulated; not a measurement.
{"series": "on several surfaces: SiH₃(NiPr₂) dissociates at its bond to NiPr₂", "what_changes": "the surface", "about": "These values are gathered from the members' own records, and the series may have further members that aren't given here. A pair of members is compared in the methods that have both. The methods disagree on it if two put it in opposite orders, each by more than any stated margin, and it's otherwise too close to tell if one is within that margin. Signs are counted likewise. A percentage is null where the mean size is within the margin. Agreement between methods doesn't show that they're right.", "quantities": [{"quantity": "the barrier from the lowest earlier minimum on the surface to the saddle, in eV", "methods_and_checks": ["Plane-wave PAW DFT on slabs in VASP 6.6.1, with no zero-point terms. A learned potential proposed the structures, r²SCAN+rVV10 converged them, and any other method is a single point on those. This sort of step missed our check against measurements. Against 2 measured activation energies of water's and methanol's sticking on Si(001), with zero-point terms added, r²SCAN+rVV10 was off by 0.45 eV on average (123% of their mean size), and too low in each. On the same structures the error was 0.27 eV (74%) in HSE06-D3(BJ), 0.33 eV (92%) in rev-vdW-DF2, 0.15 eV (40%) in RPBE. An apparent activation energy of sticking is only a rough measure of the saddle's energy from the gas. No precursor was checked. These checks, and any counts of repeated searches, are from calculations in our DFT code, another code. On our DFT code's structures for 81 cases, VASP's barriers and energies differed from that code's by a mean 0.016 eV in r²SCAN+rVV10 (1.4% of their mean size), by 0.009 eV or less in HSE06-D3(BJ) and RPBE (under 1%), and by 0.031 eV in rev-vdW-DF2 (3%). In the 38 quickest of 64 cases that were repeated whole, r²SCAN+rVV10's values differed by a median 0.013 eV (1%). But three of those searches ended with another path or site, and had values up to fourfold, or 1.5 eV, apart. RPBE has no dispersion term, so can put a state that dispersion binds, as it does a large adsorbed molecule, far too high. The methods' agreement is therefore also counted without it."], "members": [{"member": "bare Cu₂O(111)", "note": "Its own record lists a doubt. Its saddle is very loose, or another motion's.", "r²SCAN+rVV10": 0.91, "HSE06-D3(BJ)": 1.05, "rev-vdW-DF2": 1.01, "RPBE": 1.62}, {"member": "bare GaN(10-10)", "note": "No path was found."}, {"member": "bare Si(100), with buckled dimers (p(2×2))", "note": "Its own record lists a doubt.", "r²SCAN+rVV10": 0.27, "HSE06-D3(BJ)": 0.37, "rev-vdW-DF2": 0.3, "RPBE": 0.26}, {"member": "bare amorphous InGaZnO₄", "note": "No path was found."}, {"member": "bare anatase TiO₂(101)", "r²SCAN+rVV10": 0.61, "HSE06-D3(BJ)": 0.64, "rev-vdW-DF2": 0.68, "RPBE": 1.43}, {"member": "bare monoclinic HfO₂(-111)", "note": "Its own record lists a doubt.", "r²SCAN+rVV10": 0.07, "HSE06-D3(BJ)": 0.08, "rev-vdW-DF2": 0.06, "RPBE": -0.03}, {"member": "bare monoclinic ZrO₂(-111)", "note": "Its value was withheld."}, {"member": "bare α-Al₂O₃(0001)", "note": "Its own record lists a doubt. A deeper minimum, in which a bond had already parted, isn't counted.", "r²SCAN+rVV10": 1.03, "HSE06-D3(BJ)": 0.97, "rev-vdW-DF2": 0.97, "RPBE": 1.02}, {"member": "bare α-quartz SiO₂(0001), closed by siloxane bridges", "note": "Its value was withheld."}, {"member": "bare β-Si₃N₄(0001)", "note": "No saddle was found, and the barrier is unknown."}], "agreement": {"margin": 0.03, "all methods but RPBE": {"on_each_member's_sign": {"agree": 5, "disagree": 0}, "on_each_pair's_order": {"agree": 9, "disagree": 1}}, "all methods": {"on_each_member's_sign": {"agree": 4, "disagree": 0, "too_close_to_tell": 1}, "on_each_pair's_order": {"agree": 8, "disagree": 2}}, "HSE06-D3(BJ) against r²SCAN+rVV10": {"on_each_member's_sign": {"agree": 5, "disagree": 0}, "on_each_pair's_order": {"agree": 9, "disagree": 1}, "mean_difference": 0.044, "mean_absolute_difference_as_percent_of_the_mean_size": 11.8, "mean_absolute_difference_in_changes_between_members_as_percent_of_their_mean_size": 19.1}, "rev-vdW-DF2 against r²SCAN+rVV10": {"on_each_member's_sign": {"agree": 5, "disagree": 0}, "on_each_pair's_order": {"agree": 9, "disagree": 1}, "mean_difference": 0.026, "mean_absolute_difference_as_percent_of_the_mean_size": 9.3, "mean_absolute_difference_in_changes_between_members_as_percent_of_their_mean_size": 15.6}, "RPBE against r²SCAN+rVV10": {"on_each_member's_sign": {"agree": 4, "disagree": 0, "too_close_to_tell": 1}, "on_each_pair's_order": {"agree": 8, "disagree": 2}, "mean_difference": 0.282, "mean_absolute_difference_as_percent_of_the_mean_size": 57.1, "mean_absolute_difference_in_changes_between_members_as_percent_of_their_mean_size": 100.0}}}, {"quantity": "the largest rise on the whole way from the reactants to the products, any desorption included, in eV", "methods_and_checks": ["Plane-wave PAW DFT on slabs in VASP 6.6.1, with no zero-point terms. A learned potential proposed the structures, r²SCAN+rVV10 converged them, and any other method is a single point on those. This sort of step missed our check against measurements. Against 2 measured activation energies of water's and methanol's sticking on Si(001), with zero-point terms added, r²SCAN+rVV10 was off by 0.45 eV on average (123% of their mean size), and too low in each. On the same structures the error was 0.27 eV (74%) in HSE06-D3(BJ), 0.33 eV (92%) in rev-vdW-DF2, 0.15 eV (40%) in RPBE. An apparent activation energy of sticking is only a rough measure of the saddle's energy from the gas. No precursor was checked. These checks, and any counts of repeated searches, are from calculations in our DFT code, another code. On our DFT code's structures for 81 cases, VASP's barriers and energies differed from that code's by a mean 0.016 eV in r²SCAN+rVV10 (1.4% of their mean size), by 0.009 eV or less in HSE06-D3(BJ) and RPBE (under 1%), and by 0.031 eV in rev-vdW-DF2 (3%). In the 38 quickest of 64 cases that were repeated whole, r²SCAN+rVV10's values differed by a median 0.013 eV (1%). But three of those searches ended with another path or site, and had values up to fourfold, or 1.5 eV, apart. RPBE has no dispersion term, so can put a state that dispersion binds, as it does a large adsorbed molecule, far too high. The methods' agreement is therefore also counted without it."], "members": [{"member": "bare Cu₂O(111)", "note": "Its own record lists a doubt. Its saddle is very loose, or another motion's.", "r²SCAN+rVV10": 0.91, "HSE06-D3(BJ)": 1.05, "rev-vdW-DF2": 1.01, "RPBE": 1.62}, {"member": "bare GaN(10-10)", "note": "No path was found."}, {"member": "bare Si(100), with buckled dimers (p(2×2))", "note": "Its own record lists a doubt.", "r²SCAN+rVV10": 0.27, "HSE06-D3(BJ)": 0.37, "rev-vdW-DF2": 0.3, "RPBE": 0.7}, {"member": "bare amorphous InGaZnO₄", "note": "No path was found."}, {"member": "bare anatase TiO₂(101)", "r²SCAN+rVV10": 0.61, "HSE06-D3(BJ)": 0.64, "rev-vdW-DF2": 0.68, "RPBE": 1.81}, {"member": "bare monoclinic HfO₂(-111)", "note": "Its own record lists a doubt.", "r²SCAN+rVV10": 0.07, "HSE06-D3(BJ)": 0.08, "rev-vdW-DF2": 0.06, "RPBE": 0.96}, {"member": "bare monoclinic ZrO₂(-111)", "note": "Its value was withheld."}, {"member": "bare α-Al₂O₃(0001)", "note": "Its own record lists a doubt. A deeper minimum, in which a bond had already parted, isn't counted.", "r²SCAN+rVV10": 1.03, "HSE06-D3(BJ)": 0.97, "rev-vdW-DF2": 0.97, "RPBE": 1.02}, {"member": "bare α-quartz SiO₂(0001), closed by siloxane bridges", "note": "Its value was withheld."}, {"member": "bare β-Si₃N₄(0001)", "note": "No saddle was found, and the barrier is unknown."}], "agreement": {"margin": 0.03, "all methods but RPBE": {"on_each_member's_sign": {"agree": 5, "disagree": 0}, "on_each_pair's_order": {"agree": 9, "disagree": 1}}, "all methods": {"on_each_member's_sign": {"agree": 5, "disagree": 0}, "on_each_pair's_order": {"agree": 6, "disagree": 4}}, "HSE06-D3(BJ) against r²SCAN+rVV10": {"on_each_member's_sign": {"agree": 5, "disagree": 0}, "on_each_pair's_order": {"agree": 9, "disagree": 1}, "mean_difference": 0.044, "mean_absolute_difference_as_percent_of_the_mean_size": 11.8, "mean_absolute_difference_in_changes_between_members_as_percent_of_their_mean_size": 19.1}, "rev-vdW-DF2 against r²SCAN+rVV10": {"on_each_member's_sign": {"agree": 5, "disagree": 0}, "on_each_pair's_order": {"agree": 9, "disagree": 1}, "mean_difference": 0.026, "mean_absolute_difference_as_percent_of_the_mean_size": 9.3, "mean_absolute_difference_in_changes_between_members_as_percent_of_their_mean_size": 15.6}, "RPBE against r²SCAN+rVV10": {"on_each_member's_sign": {"agree": 5, "disagree": 0}, "on_each_pair's_order": {"agree": 6, "disagree": 4}, "mean_difference": 0.644, "mean_absolute_difference_as_percent_of_the_mean_size": 112.1, "mean_absolute_difference_in_changes_between_members_as_percent_of_their_mean_size": 112.5}}}, {"quantity": "the saddle's energy from the gas, in eV", "methods_and_checks": ["Plane-wave PAW DFT on slabs in VASP 6.6.1, with no zero-point terms. A learned potential proposed the structures, r²SCAN+rVV10 converged them, and any other method is a single point on those. This sort of step missed our check against measurements. Against 2 measured activation energies of water's and methanol's sticking on Si(001), with zero-point terms added, r²SCAN+rVV10 was off by 0.45 eV on average (123% of their mean size), and too low in each. On the same structures the error was 0.27 eV (74%) in HSE06-D3(BJ), 0.33 eV (92%) in rev-vdW-DF2, 0.15 eV (40%) in RPBE. An apparent activation energy of sticking is only a rough measure of the saddle's energy from the gas. No precursor was checked. These checks, and any counts of repeated searches, are from calculations in our DFT code, another code. On our DFT code's structures for 81 cases, VASP's barriers and energies differed from that code's by a mean 0.016 eV in r²SCAN+rVV10 (1.4% of their mean size), by 0.009 eV or less in HSE06-D3(BJ) and RPBE (under 1%), and by 0.031 eV in rev-vdW-DF2 (3%). In the 38 quickest of 64 cases that were repeated whole, r²SCAN+rVV10's values differed by a median 0.013 eV (1%). But three of those searches ended with another path or site, and had values up to fourfold, or 1.5 eV, apart. RPBE has no dispersion term, so can put a state that dispersion binds, as it does a large adsorbed molecule, far too high. The methods' agreement is therefore also counted without it."], "members": [{"member": "bare Cu₂O(111)", "note": "Its own record lists a doubt. Its saddle is very loose, or another motion's.", "r²SCAN+rVV10": -0.5, "HSE06-D3(BJ)": -0.56, "rev-vdW-DF2": -0.19, "RPBE": 1.53}, {"member": "bare GaN(10-10)", "note": "No path was found."}, {"member": "bare Si(100), with buckled dimers (p(2×2))", "note": "Its own record lists a doubt.", "r²SCAN+rVV10": -1.01, "HSE06-D3(BJ)": -1.15, "rev-vdW-DF2": -0.94, "RPBE": 0.7}, {"member": "bare amorphous InGaZnO₄", "note": "No path was found."}, {"member": "bare anatase TiO₂(101)", "r²SCAN+rVV10": -0.29, "HSE06-D3(BJ)": -0.43, "rev-vdW-DF2": -0.06, "RPBE": 1.81}, {"member": "bare monoclinic HfO₂(-111)", "note": "Its own record lists a doubt.", "r²SCAN+rVV10": -1.41, "HSE06-D3(BJ)": -1.55, "rev-vdW-DF2": -1.08, "RPBE": 0.93}, {"member": "bare monoclinic ZrO₂(-111)", "note": "Its value was withheld."}, {"member": "bare α-Al₂O₃(0001)", "note": "Its own record lists a doubt. A deeper minimum, in which a bond had already parted, isn't counted.", "r²SCAN+rVV10": -0.94, "HSE06-D3(BJ)": -1.17, "rev-vdW-DF2": -0.82, "RPBE": 0.81}, {"member": "bare α-quartz SiO₂(0001), closed by siloxane bridges", "note": "Its value was withheld."}, {"member": "bare β-Si₃N₄(0001)", "note": "No saddle was found, and the barrier is unknown."}], "agreement": {"margin": 0.03, "all methods but RPBE": {"on_each_member's_sign": {"agree": 5, "disagree": 0}, "on_each_pair's_order": {"agree": 9, "disagree": 0, "too_close_to_tell": 1}}, "all methods": {"on_each_member's_sign": {"agree": 0, "disagree": 5}, "on_each_pair's_order": {"agree": 7, "disagree": 2, "too_close_to_tell": 1}}, "HSE06-D3(BJ) against r²SCAN+rVV10": {"on_each_member's_sign": {"agree": 5, "disagree": 0}, "on_each_pair's_order": {"agree": 9, "disagree": 0, "too_close_to_tell": 1}, "mean_difference": -0.142, "mean_absolute_difference_as_percent_of_the_mean_size": 17.1, "mean_absolute_difference_in_changes_between_members_as_percent_of_their_mean_size": 12.4}, "rev-vdW-DF2 against r²SCAN+rVV10": {"on_each_member's_sign": {"agree": 5, "disagree": 0}, "on_each_pair's_order": {"agree": 10, "disagree": 0}, "mean_difference": 0.212, "mean_absolute_difference_as_percent_of_the_mean_size": 25.5, "mean_absolute_difference_in_changes_between_members_as_percent_of_their_mean_size": 25.8}, "RPBE against r²SCAN+rVV10": {"on_each_member's_sign": {"agree": 0, "disagree": 5}, "on_each_pair's_order": {"agree": 8, "disagree": 2}, "mean_difference": 1.99, "mean_absolute_difference_as_percent_of_the_mean_size": 239.3, "mean_absolute_difference_in_changes_between_members_as_percent_of_their_mean_size": 58.5}}}, {"quantity": "the adsorption energy, in eV", "methods_and_checks": ["Plane-wave PAW DFT on slabs in VASP 6.6.1, with no zero-point terms. A learned potential proposed the structures, r²SCAN+rVV10 converged them, and any other method is a single point on those. This sort of step missed our check against measurements. Against 2 measured activation energies of water's and methanol's sticking on Si(001), with zero-point terms added, r²SCAN+rVV10 was off by 0.45 eV on average (123% of their mean size), and too low in each. On the same structures the error was 0.27 eV (74%) in HSE06-D3(BJ), 0.33 eV (92%) in rev-vdW-DF2, 0.15 eV (40%) in RPBE. An apparent activation energy of sticking is only a rough measure of the saddle's energy from the gas. No precursor was checked. These checks, and any counts of repeated searches, are from calculations in our DFT code, another code. On our DFT code's structures for 81 cases, VASP's barriers and energies differed from that code's by a mean 0.016 eV in r²SCAN+rVV10 (1.4% of their mean size), by 0.009 eV or less in HSE06-D3(BJ) and RPBE (under 1%), and by 0.031 eV in rev-vdW-DF2 (3%). In the 38 quickest of 64 cases that were repeated whole, r²SCAN+rVV10's values differed by a median 0.013 eV (1%). But three of those searches ended with another path or site, and had values up to fourfold, or 1.5 eV, apart. RPBE has no dispersion term, so can put a state that dispersion binds, as it does a large adsorbed molecule, far too high. The methods' agreement is therefore also counted without it."], "members": [{"member": "bare Cu₂O(111)", "note": "Its own record lists a doubt.", "r²SCAN+rVV10": -1.41, "HSE06-D3(BJ)": -1.6, "rev-vdW-DF2": -1.2, "RPBE": -0.1}, {"member": "bare GaN(10-10)", "note": "Its own record lists a doubt.", "r²SCAN+rVV10": -1.43, "HSE06-D3(BJ)": -1.54, "rev-vdW-DF2": -1.17, "RPBE": 0.59}, {"member": "bare Si(100), with buckled dimers (p(2×2))", "note": "Its own record lists a doubt.", "r²SCAN+rVV10": -1.28, "HSE06-D3(BJ)": -1.52, "rev-vdW-DF2": -1.24, "RPBE": 0.44}, {"member": "bare amorphous InGaZnO₄", "note": "It lies at whichever site of one amorphous patch its own search chose, so a difference from another member can be that of their sites.", "r²SCAN+rVV10": -1.87, "HSE06-D3(BJ)": -1.83, "rev-vdW-DF2": -1.5, "RPBE": 0.37}, {"member": "bare anatase TiO₂(101)", "r²SCAN+rVV10": -0.9, "HSE06-D3(BJ)": -1.08, "rev-vdW-DF2": -0.74, "RPBE": 0.38}, {"member": "bare monoclinic HfO₂(-111)", "note": "Its own record lists a doubt.", "r²SCAN+rVV10": -1.49, "HSE06-D3(BJ)": -1.62, "rev-vdW-DF2": -1.14, "RPBE": 0.96}, {"member": "bare monoclinic ZrO₂(-111)", "note": "Its own record lists a doubt.", "r²SCAN+rVV10": -1.35, "HSE06-D3(BJ)": -1.57, "rev-vdW-DF2": -1.06, "RPBE": 1.02}, {"member": "bare α-Al₂O₃(0001)", "note": "Its own record lists a doubt. A deeper minimum, in which a bond had already parted, isn't counted.", "r²SCAN+rVV10": -1.96, "HSE06-D3(BJ)": -2.14, "rev-vdW-DF2": -1.8, "RPBE": -0.21}, {"member": "bare α-quartz SiO₂(0001), closed by siloxane bridges", "note": "Its own record lists a doubt.", "r²SCAN+rVV10": -0.48, "HSE06-D3(BJ)": -0.55, "rev-vdW-DF2": -0.44, "RPBE": 0.32}], "agreement": {"margin": 0.03, "all methods but RPBE": {"on_each_member's_sign": {"agree": 9, "disagree": 0}, "on_each_pair's_order": {"agree": 27, "disagree": 5, "too_close_to_tell": 4}}, "all methods": {"on_each_member's_sign": {"agree": 2, "disagree": 7}, "on_each_pair's_order": {"agree": 15, "disagree": 17, "too_close_to_tell": 4}}, "HSE06-D3(BJ) against r²SCAN+rVV10": {"on_each_member's_sign": {"agree": 9, "disagree": 0}, "on_each_pair's_order": {"agree": 31, "disagree": 0, "too_close_to_tell": 5}, "mean_difference": -0.142, "mean_absolute_difference_as_percent_of_the_mean_size": 11.2, "mean_absolute_difference_in_changes_between_members_as_percent_of_their_mean_size": 19.1}, "rev-vdW-DF2 against r²SCAN+rVV10": {"on_each_member's_sign": {"agree": 9, "disagree": 0}, "on_each_pair's_order": {"agree": 29, "disagree": 5, "too_close_to_tell": 2}, "mean_difference": 0.209, "mean_absolute_difference_as_percent_of_the_mean_size": 15.4, "mean_absolute_difference_in_changes_between_members_as_percent_of_their_mean_size": 28.0}, "RPBE against r²SCAN+rVV10": {"on_each_member's_sign": {"agree": 2, "disagree": 7}, "on_each_pair's_order": {"agree": 18, "disagree": 16, "too_close_to_tell": 2}, "mean_difference": 1.77, "mean_absolute_difference_as_percent_of_the_mean_size": 131.0, "mean_absolute_difference_in_changes_between_members_as_percent_of_their_mean_size": 128.9}}}, {"quantity": "the reaction energy, in eV", "methods_and_checks": ["Plane-wave PAW DFT on slabs in VASP 6.6.1, with no zero-point terms. A learned potential proposed the structures, r²SCAN+rVV10 converged them, and any other method is a single point on those. This sort of step missed our check against measurements. Against 2 measured activation energies of water's and methanol's sticking on Si(001), with zero-point terms added, r²SCAN+rVV10 was off by 0.45 eV on average (123% of their mean size), and too low in each. On the same structures the error was 0.27 eV (74%) in HSE06-D3(BJ), 0.33 eV (92%) in rev-vdW-DF2, 0.15 eV (40%) in RPBE. An apparent activation energy of sticking is only a rough measure of the saddle's energy from the gas. No precursor was checked. These checks, and any counts of repeated searches, are from calculations in our DFT code, another code. On our DFT code's structures for 81 cases, VASP's barriers and energies differed from that code's by a mean 0.016 eV in r²SCAN+rVV10 (1.4% of their mean size), by 0.009 eV or less in HSE06-D3(BJ) and RPBE (under 1%), and by 0.031 eV in rev-vdW-DF2 (3%). In the 38 quickest of 64 cases that were repeated whole, r²SCAN+rVV10's values differed by a median 0.013 eV (1%). But three of those searches ended with another path or site, and had values up to fourfold, or 1.5 eV, apart. RPBE has no dispersion term, so can put a state that dispersion binds, as it does a large adsorbed molecule, far too high. The methods' agreement is therefore also counted without it."], "members": [{"member": "bare Cu₂O(111)", "note": "Its own record lists a doubt.", "r²SCAN+rVV10": -1.69, "HSE06-D3(BJ)": -2.03, "rev-vdW-DF2": -1.38, "RPBE": 0.2}, {"member": "bare GaN(10-10)", "note": "Its value was withheld."}, {"member": "bare Si(100), with buckled dimers (p(2×2))", "note": "Its own record lists a doubt.", "r²SCAN+rVV10": -2.69, "HSE06-D3(BJ)": -2.86, "rev-vdW-DF2": -2.53, "RPBE": -1.15}, {"member": "bare amorphous InGaZnO₄", "note": "It lies at whichever site of one amorphous patch its own search chose, so a difference from another member can be that of their sites.", "r²SCAN+rVV10": -2.77, "HSE06-D3(BJ)": -2.67, "rev-vdW-DF2": -2.21, "RPBE": -0.13}, {"member": "bare anatase TiO₂(101)", "r²SCAN+rVV10": -1.14, "HSE06-D3(BJ)": -1.29, "rev-vdW-DF2": -0.91, "RPBE": 0.82}, {"member": "bare monoclinic HfO₂(-111)", "note": "Its own record lists a doubt.", "r²SCAN+rVV10": -1.64, "HSE06-D3(BJ)": -1.79, "rev-vdW-DF2": -1.33, "RPBE": 0.39}, {"member": "bare monoclinic ZrO₂(-111)", "note": "Its own record lists a doubt.", "r²SCAN+rVV10": -1.56, "HSE06-D3(BJ)": -1.77, "rev-vdW-DF2": -1.31, "RPBE": 0.37}, {"member": "bare α-Al₂O₃(0001)", "note": "Its own record lists a doubt. A deeper minimum, in which a bond had already parted, isn't counted.", "r²SCAN+rVV10": -1.66, "HSE06-D3(BJ)": -1.9, "rev-vdW-DF2": -1.51, "RPBE": -0.07}, {"member": "bare α-quartz SiO₂(0001), closed by siloxane bridges", "note": "Its value was withheld."}, {"member": "bare β-Si₃N₄(0001)", "note": "Its own record lists a doubt.", "r²SCAN+rVV10": -3.6, "HSE06-D3(BJ)": -3.83, "rev-vdW-DF2": -3.31, "RPBE": -1.49}], "agreement": {"margin": 0.03, "all methods but RPBE": {"on_each_member's_sign": {"agree": 8, "disagree": 0}, "on_each_pair's_order": {"agree": 24, "disagree": 2, "too_close_to_tell": 2}}, "all methods": {"on_each_member's_sign": {"agree": 4, "disagree": 4}, "on_each_pair's_order": {"agree": 24, "disagree": 2, "too_close_to_tell": 2}}, "HSE06-D3(BJ) against r²SCAN+rVV10": {"on_each_member's_sign": {"agree": 8, "disagree": 0}, "on_each_pair's_order": {"agree": 24, "disagree": 1, "too_close_to_tell": 3}, "mean_difference": -0.174, "mean_absolute_difference_as_percent_of_the_mean_size": 9.5, "mean_absolute_difference_in_changes_between_members_as_percent_of_their_mean_size": 14.4}, "rev-vdW-DF2 against r²SCAN+rVV10": {"on_each_member's_sign": {"agree": 8, "disagree": 0}, "on_each_pair's_order": {"agree": 24, "disagree": 1, "too_close_to_tell": 3}, "mean_difference": 0.282, "mean_absolute_difference_as_percent_of_the_mean_size": 13.5, "mean_absolute_difference_in_changes_between_members_as_percent_of_their_mean_size": 14.7}, "RPBE against r²SCAN+rVV10": {"on_each_member's_sign": {"agree": 4, "disagree": 4}, "on_each_pair's_order": {"agree": 24, "disagree": 1, "too_close_to_tell": 3}, "mean_difference": 1.96, "mean_absolute_difference_as_percent_of_the_mean_size": 93.7, "mean_absolute_difference_in_changes_between_members_as_percent_of_their_mean_size": 40.6}}}]}